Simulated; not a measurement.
{"formula": "AuSn2", "space_group": "R-3m", "property": "plasma frequency and Fermi velocity", "method": {"name": "r²SCAN", "program": "The DFT code and BoltzTraP2 26.3.1", "known_error": "In our tests on 28 metals, its plasma frequencies missed the measured ones by 13% in the median and were mostly too high, most of all in the magnets Fe and FeSn, at 1.7 and 2.6 times the measured."}, "notes": ["BoltzTraP2 interpolated the bands from 2255 irreducible k-points. The sums over the Fermi surface are at 300 K, without spin–orbit coupling. The plasma frequency is Drude's, unscreened. All electrons are taken to have one mean free path λ, which isn't calculated. Correlations that make electrons heavier are left out.", "The remaining notes are on the crystal's structure and ground state.", "r²SCAN puts grey tin, the reference for Sn, about 0.1 eV per atom too far below white tin, the metal (against the real difference in Mehl et al., arXiv:2010.07168). So a metal's formation energy can be about 0.1 eV too high for each Sn atom, as our fit to measured intermetallics also finds, with a wide scatter. That changes its energy above the hull only where elemental Sn is a competing phase."], "values": {"plasma_frequency_eV": 7.43, "rms_fermi_velocity_1e5_m_per_s": 11.3, "resistivity_times_mean_free_path_1e-16_ohm_m2": 10.8, "lowest_plasma_frequency_eV": 6.49, "highest_plasma_frequency_eV": 7.86, "resistivity_times_mean_free_path_along_best_axis_1e-16_ohm_m2": 9.89, "resistivity_times_mean_free_path_along_worst_axis_1e-16_ohm_m2": 13.1}, "structure": {"cell": {"a": 4.963, "c": 10.596}, "sites": [["Au", "3a", 0, 0, 0], ["Sn", "6c", 0, 0, 0.2642]], "relaxed_in": "r²SCAN", "starting_structure": "a calculated one from the Alexandria database"}, "ground_state": {"method": "r²SCAN", "program": "dft", "energy_above_hull_meV_per_atom": 60, "magnetic_order": "none"}, "notes_on_the_results": {"notes": ["The plasma frequency is 7.86 eV in the ab plane and 6.49 along c, with a root mean square of 7.43. On their own k-mesh, these sums have 0.41 states per eV and atom at the Fermi level.", "The resistivity times λ is 9.89 × 10⁻¹⁶ Ω m² in the ab plane and 13.1 along c, with a harmonic mean of 10.8.", "The remaining notes are on the crystal's structure and ground state.", "Another structure of this formula, a measured one (COD 7209398) in space group Pbca, lies 51 meV per atom below the crystal."]}, "run_times": {"this_property": ["r²SCAN single point with band energies, 6 runs (3 atoms, 676 k-points): from 13 s (bands at 116 k-points) to 30 s (bands at 781 k-points) on 4 vCPUs (Intel Xeon), summing to 2.0 min.", "r²SCAN single point with band energies (3 atoms, 676 k-points, bands at 2,255 k-points): 20 s on 16 vCPUs (Intel Xeon).", "BoltzTraP2, band interpolation and Boltzmann transport, 4 runs (3 atoms, 4 bands): from 10 s (116 irreducible k-points) to 32 s (2,255 irreducible k-points) on 4 vCPUs (Intel Xeon), summing to 63 s.", "Together these used 17 vCPU-minutes."]}}